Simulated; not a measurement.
{"formula": "Sr4Hf3SnO12", "space_group": "P-1", "property": "surface energy and band edges", "of": {"face": "(0 0 1)", "terminations": ["2 O, with HfSn at 0.29 Å beneath it as cut", "Sr2O2, with 2 O at 1.76 Å and 2 Hf at 2.04 Å beneath it as cut"]}, "method": {"name": "r²SCAN on a slab, with HSE06 for the band edges that are marked so", "program": "dft", "known_error": "In our tests on ten faces, ionisation energies were on average 0.4 eV off in HSE06 and 0.8 in r²SCAN, and up to 1.1 and 1.7 too low (MgO), and seven faces' affinities 0.3 and 0.4 eV off on average, and up to 0.9 and 1.2; the surface energy is untested."}, "notes": ["The band edges are the crystal's own, and leave out the face's states in the gap, which either side may hold.", "The cut breaks 18.0 Sr–O (2.57 to 2.90 Å), 3.0 Hf–O (2.07 Å) and 3.0 Sn–O (2.07 Å) bonds per nm², for the two new faces together.", "The slab's two sides differ, so its energy and stress are their means, and any pair of numbers is in the order of the terminations.", "The slab is bare and stoichiometric. A learned potential (PET-OMat) chose its cut and starting positions, from which r²SCAN relaxed it, with its middle held. A reconstruction may have been missed.", "The values leave out spin–orbit coupling.", "The remaining notes are on the crystal's structure and ground state.", "The gap in r²SCAN is typically 20 to 30% too narrow, by our tests."], "caution": "Some of these results are doubtful; see the notes after them.", "structure": {"cell": {"a": 5.757, "b": 5.779, "c": 8.146, "alpha": 90.03, "beta": 90.02, "gamma": 90.03}, "sites": [["Sr", "2i", 0.0061, 0.5249, 0.2511], ["Sr", "2i", 0.4955, 0.0256, 0.2514], ["Hf", "1a", 0, 0, 0], ["Hf", "1b", 0, 0, 0.5], ["Hf", "1e", 0.5, 0.5, 0], ["Sn", "1h", 0.5, 0.5, 0.5], ["O", "2i", 0.0668, 0.0145, 0.7498], ["O", "2i", 0.215, 0.285, 0.035], ["O", "2i", 0.2227, 0.2787, 0.4638], ["O", "2i", 0.2792, 0.7775, 0.4647], ["O", "2i", 0.2851, 0.7848, 0.0346], ["O", "2i", 0.4323, 0.5134, 0.749]], "relaxed_in": "r²SCAN", "starting_structure": "a guess, made by putting other elements into another crystal's structure, and relaxing or resizing it with learned potentials", "slab": {"atoms": 60, "thickness_A": 24.4, "surface_cell": {"a": 5.76, "b": 5.78, "gamma": 90.0}}}, "values": {"mean_surface_energy_J_per_m2": 1.31, "ionisation_energy_eV": [6.08, 4.37], "electron_affinity_eV": [1.15, -0.56], "ionisation_energy_hse06_eV": [6.7, 5.08], "electron_affinity_hse06_eV": [0.77, -0.84], "filled_surface_states_above_valence_top_eV": 0.66, "empty_surface_states_below_conduction_bottom_eV": 1.4, "mean_tensile_surface_stress_averaged_over_directions_N_per_m": 1.7, "outer_atoms_move_out_from_slab_middle_A": [{"O": -0.12}, {"O": 0.0, "Sr": -0.15}]}, "ground_state": {"method": "r²SCAN", "program": "dft", "energy_above_hull_meV_per_atom": 0, "magnetic_order": "none"}, "notes_on_the_results": {"notes": ["The lowest of the face's empty states lies only 0.84 eV under the lower of the two vacuum levels. If it's on that side, it may reach well outside the face.", "Another cut of this face gives 1.31 J/m², as the mean of its two sides."]}, "run_times": {"this_property": ["The learned potential PET-OMat, first guess at the structure, which DFT may not use (20 atoms): 10 s on 4 vCPUs (AMD EPYC).", "The learned potential PET-OMat, screening and relaxations of candidate slabs, 3 runs (at most 128 atoms): from 82 s (1 face) to 12 min (15 faces) on 16 vCPUs, summing to 15 min.", "r²SCAN single point, 18 runs: from 13 s (20 atoms, 60 k-points) to 75 s (60 atoms, 16 k-points, cell with vacuum) on 16 vCPUs (Intel Xeon), summing to 14 min.", "r²SCAN single point (20 atoms, 48 k-points): 23 s on 4 vCPUs (Intel Xeon).", "r²SCAN relaxation in a fixed cell, 8 runs (cell with vacuum): from 37 s (40 atoms, 6 k-points, 6 steps) to 82 s (40 atoms, 6 k-points, 5 steps) on 16 vCPUs (Intel Xeon), summing to 7.7 min.", "r²SCAN single point with band energies, 4 runs (60 atoms, cell with vacuum): from 3.1 min (16 k-points, bands at 38 k-points) to 3.7 min (12 k-points, bands at 29 k-points) on 16 vCPUs (Intel Xeon), summing to 14 min.", "r²SCAN single point with band energies, 2 runs (20 atoms, bands at 1 k-point): 15 s (24 k-points) and 19 s (36 k-points) on 4 vCPUs (Intel Xeon).", "HSE06 single point with band energies (20 atoms, 24 k-points, bands at 2 k-points): 56 s on 16 vCPUs (Intel Xeon).", "HSE06 single point, 4 runs (40 atoms, cell with vacuum): from 97 s (6 k-points) to 2.5 min (9 k-points) on 16 vCPUs (Intel Xeon), summing to 7.9 min.", "Together these used 16 vCPU-hours.", "These runs were for 4 cuts of its faces together."]}}